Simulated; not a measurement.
{"material": "amorphous Sn₅₂Ga₂₄Zn₂₄ oxide", "family": "amorphous oxide semiconductors", "design": {"base": "Sn", "second": "Ga", "second_percent": 24, "third": "Zn", "third_percent": 24, "fourth": null, "fourth_percent": 0}, "nominal_atomic_percent": {"Ga": 9.09, "O": 62.12, "Sn": 19.7, "Zn": 9.09}, "method": "One cell of this glass, which learned potentials quenched from the melt and DFT then relaxed. One cell's values scatter about the glass's. Springs kept the hot anions from pairing. So fast a quench leaves more disorder than a real glass has, and the composition may really crystallise or unmix. VASP then calculated the cells in r²SCAN+rVV10 at one k-point, without spin. A learned potential proposes how the ions follow a strain or a field, and directions in which it slides are pinned. That can leave one cell's modulus a fifth too high. The moduli are Voigt's averages, an upper bound. Neighbours are counted within 1.32 times the cation's usual distance to its three nearest anions, and their means are over the cations. The mean bond length averages each kind of bond's median. The formation energy is from the elements' crystals and molecules, with no correction. The electrons' responses are plain r²SCAN's. The spectrum is of independent electrons on a finer mesh, with the empty bands raised by HSE06's shift. Tauc's line is fitted where α is 30,000 to 200,000 per cm, and no gap is given where it ends well below the cells' lowest transitions. The index is at 633 nm, from ε∞ in a finite field, with that spectrum's dispersion.", "check_against_measurements": {"summary": "Against measurements on dense films and bulk glasses of oxides and oxynitrides, this method's mean error, and its root-mean-square error in a change, were: density 1% low and 5% (45 cases); Young's modulus 18% low and 21% (29 cases); index 1% high and 3% (34 cases); dielectric constant κ 3% low and 37% (76 cases); Tauc gap 13% low and 23% (31 cases, and 1 with no value). Over amorphous materials of all sorts, they were 1% high and 2% for 50 bond lengths, and 1% high and 13% for 53 coordination numbers. No formation energy or thermal conductivity was compared.", "properties": {"density": {"bar": "met", "least_change_taken_as_resolved": "12%"}, "Young's modulus": {"bar": "missed, with an error in a change of 21% (23% among films), against a bar of 11% and 64% for predicting no change", "least_change_taken_as_resolved": "26%"}, "refractive index": {"bar": "missed, with an error in a change of 4.1% among films, against a bar of 3.5% and 19% for predicting no change", "least_change_taken_as_resolved": "7%"}, "dielectric constant κ": {"bar": "missed, with an error in a change of 37% (45% among films), against a bar of 15% and 90% for predicting no change", "least_change_taken_as_resolved": "57%"}, "mean bond length": {"bar": "missed, with an error in a change of 2.7% among films, against a bar of 2% and 22% for predicting no change", "least_change_taken_as_resolved": "4%"}, "mean coordination number": {"bar": "missed, with an error in a change of 13% (15% among films), against a bar of 10% and 69% for predicting no change", "least_change_taken_as_resolved": "17%"}}}, "atoms_in_the_cell": {"Ga": 8, "O": 61, "Sn": 20, "Zn": 9}, "density_g_per_cm3": 6.224, "youngs_modulus_gpa": 119.123, "mean_coordination": 5.324, "mean_bond_length_angstrom": 2.029, "formation_energy_ev_per_atom": -1.751, "bulk_modulus_gpa": 103.735, "shear_modulus_gpa": 45.515, "failures": [], "structure_from_the_learned_potential": {"cubic_cell_side_angstrom": 10.643, "positions_angstrom": {"Ga": [[1.086, 5.395, 0.028], [9.341, 7.484, 9.916], [1.648, 7.424, 8.412], [7.176, 4.677, 2.421], [9.785, 7.355, 6.62], [6.123, 7.548, 10.097], [4.096, 8.362, 3.56], [7.581, 2.454, 4.436]], "O": [[7.762, 8.319, 10.502], [5.48, 7.496, 2.606], [4.77, 3.205, 0.447], [8.795, 2.72, 5.956], [1.235, 6.278, 6.635], [9.461, 2.087, 10.476], [3.872, 1.478, 5.185], [1.626, 2.881, 6.985], [0.03, 8.16, 5.13], [6.709, 0.981, 9.931], [7.696, 3.815, 8.609], [3.367, 2.234, 2.727], [10.121, 4.717, 1.305], [2.389, 6.109, 9.428], [3.299, 6.633, 4.09], [8.021, 0.864, 7.727], [1.074, 2.55, 1.553], [5.375, 1.882, 7.802], [0.963, 0.597, 4.512], [8.375, 3.8, 3.535], [5.403, 8.982, 4.891], [4.394, 10.193, 2.766], [6.921, 0.807, 5.111], [5.326, 4.682, 2.937], [4.896, 9.011, 10.051], [4.436, 4.385, 7.76], [2.051, 8.968, 9.778], [3.313, 0.61, 8.001], [6.935, 0.02, 1.722], [0.383, 3.359, 4.766], [5.969, 9.754, 7.463], [9.582, 0.539, 2.598], [10.377, 7.663, 8.406], [8.995, 5.718, 6.508], [9.536, 0.061, 5.632], [5.083, 6.099, 0.185], [1.723, 8.889, 7.217], [9.806, 10.071, 10.493], [7.957, 6.328, 2.577], [4.111, 0.677, 0.197], [9.814, 8.541, 2.365], [7.38, 3.599, 0.933], [3.04, 7.875, 1.789], [8.374, 5.904, 9.836], [6.145, 2.043, 3.056], [0.13, 7.005, 0.425], [8.098, 8.253, 6.872], [0.181, 5.644, 3.742], [3.757, 7.283, 6.724], [0.125, 4.378, 9.413], [3.461, 4.056, 5.374], [6.119, 6.832, 8.384], [2.751, 3.243, 9.509], [7.899, 9.149, 4.189], [2.644, 9.225, 4.387], [6.224, 3.33, 5.498], [0.139, 0.991, 7.839], [6.229, 6.383, 5.575], [1.479, 1.105, 10.106], [2.67, 4.898, 1.088], [1.889, 10.558, 1.838]], "Sn": [[7.141, 2.594, 7.232], [3.616, 2.528, 7.052], [9.94, 6.563, 2.259], [4.051, 6.104, 2.054], [2.074, 7.706, 5.506], [4.647, 3.074, 4.064], [8.961, 4.031, 10.302], [7.79, 10.101, 6.357], [4.009, 4.812, 9.669], [1.559, 10.422, 8.516], [2.754, 0.496, 3.681], [5.118, 0.171, 8.978], [3.263, 9.478, 0.69], [10.023, 9.741, 3.956], [5.668, 7.919, 6.731], [0.044, 1.735, 5.941], [6.284, 10.321, 3.563], [0.103, 0.856, 0.989], [2.906, 2.344, 0.688], [6.235, 1.881, 0.977]], "Zn": [[9.424, 4.687, 4.995], [7.68, 5.703, 7.936], [1.535, 4.562, 5.821], [8.672, 0.605, 9.471], [8.456, 9.558, 1.239], [0.879, 2.704, 8.899], [4.519, 5.529, 6.029], [0.376, 3.775, 2.85], [6.911, 7.293, 3.972]]}}, "structure_relaxed_by_dft": {"cubic_cell_side_angstrom": 10.625, "positions_angstrom": {"Ga": [[1.101, 5.373, 0.036], [9.339, 7.494, 9.918], [1.669, 7.415, 8.415], [7.161, 4.68, 2.411], [9.779, 7.337, 6.623], [6.116, 7.539, 10.106], [4.091, 8.336, 3.557], [7.574, 2.445, 4.422]], "O": [[7.749, 8.323, 10.497], [5.48, 7.47, 2.595], [4.779, 3.234, 0.417], [8.771, 2.72, 5.958], [1.22, 6.265, 6.639], [9.435, 2.077, 10.464], [3.871, 1.453, 5.171], [1.617, 2.858, 6.965], [0.025, 8.146, 5.119], [6.701, 0.976, 9.904], [7.667, 3.809, 8.609], [3.371, 2.223, 2.71], [10.099, 4.71, 1.304], [2.426, 6.094, 9.428], [3.3, 6.608, 4.103], [7.989, 0.856, 7.706], [1.077, 2.545, 1.557], [5.359, 1.874, 7.787], [0.959, 0.596, 4.514], [8.365, 3.803, 3.527], [5.397, 8.961, 4.885], [4.378, 10.164, 2.744], [6.893, 0.797, 5.095], [5.313, 4.672, 2.936], [4.891, 9.005, 10.06], [4.445, 4.368, 7.694], [2.068, 8.951, 9.767], [3.294, 0.605, 7.994], [6.915, 0.019, 1.713], [0.364, 3.346, 4.752], [5.945, 9.726, 7.462], [9.553, 0.545, 2.589], [10.373, 7.67, 8.402], [8.984, 5.697, 6.508], [9.502, 0.066, 5.614], [5.073, 6.083, 0.201], [1.72, 8.885, 7.199], [9.814, 10.043, 10.461], [7.957, 6.329, 2.566], [4.103, 0.71, 0.208], [9.822, 8.533, 2.358], [7.372, 3.589, 0.931], [3.033, 7.85, 1.793], [8.365, 5.906, 9.833], [6.134, 2.041, 3.041], [0.162, 7.002, 0.429], [8.075, 8.23, 6.871], [0.206, 5.65, 3.745], [3.741, 7.266, 6.723], [0.126, 4.373, 9.391], [3.427, 4.033, 5.334], [6.082, 6.796, 8.394], [2.757, 3.274, 9.477], [7.892, 9.131, 4.172], [2.636, 9.208, 4.382], [6.204, 3.322, 5.48], [0.109, 0.984, 7.83], [6.212, 6.369, 5.56], [1.483, 1.119, 10.084], [2.625, 4.866, 1.16], [1.861, 10.52, 1.845]], "Sn": [[7.118, 2.593, 7.221], [3.606, 2.508, 7.024], [9.943, 6.558, 2.256], [4.035, 6.079, 2.053], [2.064, 7.696, 5.505], [4.641, 3.058, 4.052], [8.947, 4.025, 10.286], [7.759, 10.076, 6.341], [4.062, 4.813, 9.593], [1.539, 10.404, 8.511], [2.743, 0.493, 3.669], [5.1, 0.172, 8.967], [3.264, 9.473, 0.71], [10.015, 9.729, 3.947], [5.654, 7.89, 6.734], [0.026, 1.735, 5.935], [6.268, 10.293, 3.548], [0.106, 0.862, 0.982], [2.905, 2.395, 0.681], [6.22, 1.88, 0.961]], "Zn": [[9.401, 4.691, 4.981], [7.668, 5.696, 7.933], [1.519, 4.554, 5.804], [8.673, 0.596, 9.435], [8.45, 9.556, 1.246], [0.878, 2.706, 8.872], [4.49, 5.521, 5.949], [0.391, 3.782, 2.845], [6.92, 7.278, 3.968]]}}, "run_times": ["melt and quench on the learned potential PET-MAD-S 1.6 (with VASP's single points, to correct its pressure), 6 runs (98 to 103 atoms): 2,459 to 3,902 s each on 16 vCPUs (AMD EPYC).", "r²SCAN+rVV10 relaxation in VASP, 6 runs (98 to 103 atoms): 512 to 2,672 s each on 16 vCPUs (AMD EPYC, Intel Xeon).", "r²SCAN response to a field in VASP, 4 runs (98 to 103 atoms): 2,376 to 3,577 s each on 16 vCPUs (AMD EPYC).", "r²SCAN+rVV10 force constants in VASP, 4 runs (98 to 103 atoms): 1,237 to 2,150 s each on 16 vCPUs (AMD EPYC, Intel Xeon).", "r²SCAN+rVV10 elastic constants in VASP, 6 runs (98 to 103 atoms): 1,763 to 2,671 s each on 16 vCPUs (AMD EPYC, Intel Xeon).", "HSE06 levels in VASP, 4 runs (98 to 103 atoms): 199 to 369 s each on 16 vCPUs (AMD EPYC, Intel Xeon).", "r²SCAN optical spectrum in VASP, 4 runs (98 to 103 atoms): 1,297 to 2,186 s each on 16 vCPUs (AMD EPYC)."]}